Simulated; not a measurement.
{"formula": "FePdMnAl", "space_group": "I4mm", "property": "random alloy", "of": {"alloy": "(Fe1-xPdx)2MnAl", "x": 0.5}, "method": {"name": "r²SCAN on a special quasirandom cell of 64 atoms, at 0 K and without the entropy of mixing", "program": "The DFT code, and icet 4.0 for the arrangement", "known_error": "We have no test on such alloys, and in our tests on eight alloys of two metals, the mixing energy missed the measured or fitted one by 17 meV per atom on average, and by 48 in Cu–Au."}, "notes": ["In our tests on small cells of metals, the k-points left errors of up to 4 meV per atom in the mixing energy. That couldn't be checked here, and the error may be larger.", "In our tests on metals, r²SCAN made strong magnets' moments 14% too large on average, and gave moments to many that have no magnetic order, which can also shift a mixing energy.", "The distances are means over each shared site's 14 nearest atoms.", "r²SCAN puts the magnetic metals Cr, Fe and Co too low in energy beside many of their compounds, so one that has been made can seem unstable, most of all where that element is among its competing phases. In our tests, the formation energies of CoSb, Co₂P, Zr₂Co, HfCo₂, FeGe, FeSi and Cr₃Si lay about 0.1 to 0.2 eV per atom above measured ones, but those of Pt's alloys with Cr or Fe (CrPt₃, FePt, FePt₃ and Fe₃Pt) lay about as far below."], "structure": {"cell": {"a": 4.205, "c": 6.182}, "sites": [[{"Fe": 0.5, "Pd": 0.5}, "4b", 0, 0.5, 0], ["Mn", "2a", 0, 0, 0.2516], ["Al", "2a", 0, 0, 0.7459]], "relaxed_in": "r²SCAN", "starting_structure": "one between the relaxed Fe2MnAl and Pd2MnAl, both begun in the structure of Fe2MnAl, which is a calculated one from the Materials Project"}, "values": {"mixing_energy_meV_per_atom": 53.3, "interaction_parameter_eV_per_shared_site": 0.426, "formation_energy_eV_per_atom": -0.357, "net_spin_moment_μB_per_atom": 0.0, "mean_sizes_of_spin_moments_in_atomic_spheres_μB": {"Fe": 2.53, "Pd": 0.06, "Mn": 3.68}, "density_g_per_cm3": 7.42, "volume_Å3_per_atom": 13.66, "volume_above_vegards_law_percent": -1.1, "mean_nearest_neighbour_distances_Å": {"Fe–Fe": 2.98, "Fe–Pd": 3.04, "Fe–Mn": 2.58, "Fe–Al": 2.6, "Pd–Pd": 3.01, "Pd–Mn": 2.64, "Pd–Al": 2.62}}, "ground_state": {"method": "r²SCAN", "program": "dft", "energy_above_hull_meV_per_atom": 109}, "notes_on_the_results": {"notes": ["Pd2MnAl keeps this space group, but differs much from Fe2MnAl in its atoms' places or its cell's shape, and the mixing energy and Vegard's law are taken from that form.", "By a learned potential, Pd2MnAl would distort in this structure and gain 5 meV per atom. Its energy and volume leave that out, while the alloy's cell was free to distort, so the mixing energy may be too low, and the departure from Vegard's law may be the distortion's.", "Among measured and predicted phases the hull is of PdAl (P2_13), Fe5Al (C2/m), Mn and MnPd (P4/mmm), and lies 56 meV per atom below those end members.", "The cell's spins were started in the antiferromagnetic order that was found for Fe2MnAl. No other start was tried, so a lower state may exist, and a real alloy's spins may be disordered. The mixing energy is taken from each end member's own lowest state, which for Pd2MnAl is antiferromagnetic.", "The structure is the supercell's average, in Fe2MnAl's symmetry, and the atoms lie up to 0.17 Å from its sites. A learned potential took the relaxation's first steps, and DFT finished it.", "The formation energy is relative to ferromagnetic bcc Fe, fcc Pd (ferromagnetic in r²SCAN, unlike the real metal; the moments lower that metal by about 10 meV per Pd atom), antiferromagnetic δ-Mn (lower in r²SCAN than its usual form) and fcc Al."]}, "run_times": {"this_property": ["r²SCAN single point, 24 runs: from 4 s (4 atoms, 1,024 k-points, light settings) to 20 s (8 atoms, 512 k-points, spin-polarised, light settings) on 4 vCPUs, summing to 3.2 min.", "r²SCAN relaxation, 8 runs (spin-polarised): from 9 s (4 atoms, 9×9×9 k-mesh, 6 steps) to 51 s (4 atoms, 16×16×16 k-mesh, 5 steps) on 4 vCPUs, summing to 3.7 min.", "r²SCAN single point, 3 runs (8 atoms, 512 k-points, spin-polarised, light settings): 19 to 65 s each on 4 vCPUs, summing to 1.8 min.", "r²SCAN single point with band energies (8 atoms, 968 k-points, bands at 205 k-points, spin-polarised): 50 s on 4 vCPUs (AMD EPYC).", "The learned potential PET-OMat, first guess at the structure, which DFT may not use (8 atoms): 8 s on 4 vCPUs (Intel Xeon).", "r²SCAN single point, 16 runs (spin-polarised): from 10 s (8 atoms, 72 k-points) to 33 s (8 atoms, 768 k-points) on 4 vCPUs (AMD EPYC), summing to 4.9 min.", "r²SCAN single point, 10 runs (spin-polarised): from 12 s (16 atoms, 256 k-points, light settings) to 8.5 min (64 atoms, 5×5×5 k-mesh) on 16 vCPUs (AMD EPYC), summing to 12 min.", "r²SCAN relaxation, 11 runs (spin-polarised): from 15 s (8 atoms, 360 k-points, 9 steps) to 10 min (64 atoms, 4×4×4 k-mesh, 7 steps) on 16 vCPUs (AMD EPYC), summing to 15 min.", "r²SCAN relaxation, 2 runs (8 atoms, 128 k-points, spin-polarised): 11 s (2 steps) and 27 s (7 steps) on 4 vCPUs (AMD EPYC).", "r²SCAN single point with band energies (16 atoms, 432 k-points, bands at 112 k-points, spin-polarised): 35 s on 16 vCPUs (AMD EPYC).", "The learned potential PET-OMat, relaxations of the shaken end members, with the choice of their supercell (64 atoms): 25 s on 4 vCPUs (Intel Xeon).", "icet and the learned potential PET-OMat, search for a special quasirandom structure, and its relaxation to start DFT from (64 atoms): 27 s on 4 vCPUs (Intel Xeon).", "Together these used 8.2 vCPU-hours.", "Its runs, timed or not, include those on its pure end members."]}}